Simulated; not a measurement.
{"film": "amorphous In–Ga–Zn oxide (In:Ga:Zn = 1:3:2)", "defect": "two H in an oxygen vacancy", "series": "Pairs of H in oxygen vacancies in amorphous In–Ga–Zn oxide (In:Ga:Zn = 1:3:2), from site to site", "method": "Plane-wave PAW DFT in our DFT code, at the one k-point (¼, ¼, ¼) and at the film's own fixed lattice. r²SCAN found the structures, with the middle of a smooth cutoff at 330 eV in the searches and then at 540 eV. HSE06, DD-PBE0 and HISS are single points at those structures, at 510 eV. DD-PBE0 has 1/ε∞ = 0.294 of exact exchange, by the film's calculated ε∞, and HISS is a double range-separated hybrid. An even number of electrons was relaxed without spin, and then tested for a lower magnetic state in r²SCAN, but in the hybrids only at saddles with a narrow gap. \"HSE06, relaxed\" is no single point, but has each structure converged again in HSE06. At each charge DFT relaxed starting structures about the site, and for a full shell that stayed there a learned potential proposed more. The lowest form at the site was taken, which needn't be the lowest in the cell. Where hops were searched, it then settled, step by step, into any lower minimum that it reaches with its electrons kept, either over less than 0.2 eV or, if that minimum is no hop away, by a way no higher than its lowest hop. Values are for the settled form unless they say otherwise. At charge 0 only forms with both H on metals were searched, and others may lie lower. At +2, which was searched less widely, the pair is H₂, or one H on metal with a hydroxyl near it. A formation energy has the Fermi level at the conduction edge, counts O from ½O₂ and H from ½H₂ at rest, and has Kumagai and Oba's correction for a charge's images. A level (q/q′) is the Fermi level at which those charges tie. Levels are counted from the same method's conduction edge in the perfect cell, with its atoms at rest, so a negative one is in the gap and a positive one in the band. That edge is at Γ, from a 2×2×2 mesh. Electrons that spread over more than a quarter of the atoms are the band's, and give no value. Atoms' shares and charges, lengths and harmonic wavenumbers are r²SCAN's. A free energy adds the ideal gas and three modes for each atom that comes or goes, and no other change in the film's vibrations or edges. To see whether the glass itself had relaxed, each full shell's form was undone, with any missing O put back in the best of up to 25 holes. A form one hop away wasn't, and may include such a gain. It's the end of one of the lowest few hops, and others may end lower. In, Ga and Zn count as bonded to O within 2.65, 2.35 and 2.5 Å, and to H within 2.45, 2.2 and 2.25. A bond to O is broken or made if it passes that by 0.15 Å on both sides. Coordinates are in Å from the O, the vacant site, the H or the middle of two H.", "film's_making": "The film is modelled by 8 cubic, periodic and stoichiometric cells of 168 atoms, with no surface and no hydrogen of their own. A learned potential cooled each from a melt, at 10 K/ps from 1,900 to 700 K, at no pressure. r²SCAN relaxed the cells to zero pressure, though a cube keeps a shear stress of about 1 GPa, and aged them: it put a vacancy (neutral, and +2) or a proton at each O, or a hydride beside each metal atom, relaxed, undid that and relaxed again, and kept any form that was over 0.04 eV lower with no O–O or metal–metal bond. A wider search can still find lower ones. A sputtered or ALD film isn't made so, and its structure may differ.", "known_errors": "At 34 sites r²SCAN's search was repeated with twice the effort and another seed. Of their 60 forms, 49 kept their energy within 0.05 eV. Seven came out lower, by up to 0.4 eV (about 30% of r²SCAN's gap), and four higher, by up to 0.75. Forms in five compositions were relaxed again in cells eight times as large, in r²SCAN at the lower cutoff and with no new search. Some bare vacancies then gave their electrons to the band, and fell by 0.4 to 1.5 eV (30% of r²SCAN's gap or more), so the small cell can hold forms that a film wouldn't. They were all three neutral ones whose filled level lay within 0.3 eV of the conduction edge, three of 13 from there to 0.7, and seven of nine at +1 within 0.6, but none of 13 deeper forms. With electrons kept at the defect, 39 levels moved by 0.05 eV (root mean square; 4% of that gap), and 81 formation energies by 0.06, but 20 others, in which more than five atoms move over 0.5 Å, by 0.18 (15%). At the same structures, 16 r²SCAN levels differed in VASP by 0.04 eV, and 40 formation energies by 0.07 (root mean squares; 3 and 5% of the gap). From each method's conduction edge, 29 levels lay on average 0.57 eV higher in r²SCAN than in the RPA with G₀W₀'s edge, and 0.40 higher in HSE06 (19 and 14% of G₀W₀'s gap). DD-PBE0's and HISS's differed from the RPA's by 2 and 5% of it (root mean squares), though their gaps are 17% wider.", "lab_check": "We found no measured thermodynamic level or formation energy of this defect in an amorphous film, so those and their trends with composition are unchecked. HSE06's gap of amorphous InGaZnO₄ is 21% under measured ones, and DD-PBE0's and HISS's are 8 to 9% over.", "cell": {"atoms": "In12 Ga36 Zn24 O96", "side_Å": 12.81, "film's_density_g/cm³": 5.48}, "site": "cell 2, site 85 (GaZn3), an O that was chosen at random, apart from its cell's others", "that_O_in_the_perfect_film": {"its_metals_(and_how_many_O_each_has)": "Ga at 1.82 Å (4 O), Zn at 1.99 Å (5 O), Zn at 2.00 Å (5 O), Zn at 2.02 Å (6 O)", "Bader_charge_e": -1.3, "electron's_potential_energy_over_the_mean_at_O_eV": 0.39, "atoms_within_3.5_Å_xyz": "O 0.00 0.00 0.00; Ga -0.69 1.33 -1.04; Zn 1.41 0.44 1.34; Zn -1.41 -1.12 0.86; Zn 1.35 -0.68 -1.35; O 0.32 -1.50 2.25; O 0.83 1.45 -2.16; O -2.68 0.23 0.62; O 2.80 0.34 -0.28; O -0.33 -1.45 -2.52; O -0.89 2.84 0.05; O -0.85 -2.86 0.09; O 0.66 2.03 2.15; O 2.04 -2.25 -0.17; Ga 0.78 -2.80 1.03; O -2.32 0.98 -1.99"}, "cell's_gap_eV": {"r²SCAN": 1.63, "HSE06": 2.78, "DD-PBE0": 3.92, "HISS": 3.7, "HSE06, relaxed": 2.83}, "calculated_static_permittivity_in_the_correction": 11.3, "charges": [{"charge": "+2", "starting_structures": "31", "hydrogen_is": "one H on metal and a hydroxyl", "hydrogen": [{"nearest_O_Å": 2.747, "its_metals": "Ga at 1.59 Å (3 O)", "other_H_Å": 3.248, "Bader_charge_e": -0.45}, {"nearest_O_Å": 0.987, "next_O_Å": 1.71, "between_those_O_Å": 2.66, "nearest_O's_metals": "Ga at 1.89 Å (5 O), Ga at 1.94 Å (5 O)", "other_H_Å": 3.248, "Bader_charge_e": 0.63}], "from_the_chosen_site_Å": 1.94, "film's_change": {"furthest_move": "In by 1.10 Å", "move_over_0.5_Å": "1 In, 4 O and 1 Zn", "bonds_broken": "2 In–O and 2 Zn–O", "bonds_made": "2 In–O"}, "atoms_within_3.5_Å_xyz": "H 0.67 -0.19 -1.47; H -0.67 0.19 1.47; Zn -0.87 -1.72 -0.53; O -0.40 1.09 1.76; O -0.90 -1.51 1.48; O -2.14 -0.42 -0.71; Ga 0.11 2.41 0.50; O 1.82 -1.62 0.80; O 1.98 1.75 0.61; Zn 2.73 0.13 0.01; Ga 0.46 1.00 -2.51; O 0.36 2.54 -1.45; Ga 0.69 -2.10 2.18; O 0.27 -3.02 -1.33", "H's_wavenumbers_cm⁻¹": [3265, 1759, 1134, 699, 690, 640], "formation_energy_eV": {"r²SCAN": 2.96, "HSE06": 3.29, "DD-PBE0": 4.28, "HISS": 4.26, "HSE06, relaxed": 3.34}, "of_which_the_images'_correction_in_r²SCAN_eV": 0.47, "to_add_for_a_free_energy_eV": {"note": "Those two gases can't be in equilibrium together. In H₂, water sets a far lower potential for O, which wasn't calculated."}}, {"charge": "+1", "starting_structures": "2, of which 2 gave electrons to the conduction band", "no_form": "r²SCAN found none here, and the hybrids weren't tried."}, {"charge": "0", "starting_structures": "39", "hydrogen_is": "two H on metals", "hydrogen": [{"nearest_O_Å": 2.483, "its_metals": "Ga at 1.60 Å (3 O), Zn at 2.04 Å (5 O), Zn at 2.11 Å (4 O)", "other_H_Å": 2.252, "Bader_charge_e": -0.47}, {"nearest_O_Å": 2.39, "its_metals": "Zn at 1.57 Å (3 O), Ga at 1.82 Å (4 O)", "other_H_Å": 2.252, "Bader_charge_e": -0.44}], "from_the_chosen_site_Å": 0.59, "film's_change": {"furthest_move": "O by 1.23 Å", "move_over_0.5_Å": "2 O and 1 Ga", "bonds_broken": "1 In–O, 1 Ga–O and 1 Zn–O", "bonds_made": "2 Ga–O"}, "atoms_within_3.5_Å_xyz": "H -0.14 -0.54 -0.98; H 0.14 0.54 0.98; Zn 1.62 0.01 0.92; Ga -0.50 0.86 -1.66; Zn -1.37 -1.54 0.41; O -2.37 0.05 0.19; O 0.49 -1.83 1.62; Ga -1.10 1.84 1.27; O -0.78 2.35 -0.63; Zn 1.53 -1.05 -2.03; O 2.82 -0.07 -0.70; O 1.09 0.96 -2.68; O -0.69 -3.14 -0.46; O 0.46 2.84 1.55; Ga 0.96 -3.16 0.44; O -2.19 0.57 -2.51; O -1.70 0.96 2.80; O 2.16 -2.56 -0.79", "H's_wavenumbers_cm⁻¹": [1805, 1706, 1014, 901, 781, 565], "formation_energy_eV": {"r²SCAN": 4.44, "HSE06": 4.3, "DD-PBE0": 4.31, "HISS": 4.52, "HSE06, relaxed": 4.3}, "a_lower_form_one_hop_away": {"hop": "H moves among the metals", "barrier_in_r²SCAN_eV": 0.21, "formation_energy_eV": {"r²SCAN": 3.69, "HSE06": 3.72, "DD-PBE0": 3.81, "HISS": 4.21}}, "to_add_for_a_free_energy_eV": {"for its H, against 0.05 bar of H₂": {"100 °C": 0.65}, "note": "Those two gases can't be in equilibrium together. In H₂, water sets a far lower potential for O, which wasn't calculated."}}], "level_(+2/0)_from_the_conduction_edge_eV": {"r²SCAN": 0.74, "HSE06": 0.5, "DD-PBE0": 0.02, "HISS": 0.13, "HSE06, relaxed": 0.48}, "that_level_with_the_lower_forms_one_hop_away_eV": {"r²SCAN": 0.37, "HSE06": 0.21, "DD-PBE0": -0.23, "HISS": -0.03}, "stable_charge_at_the_conduction_edge,_before_any_hop": {"r²SCAN": "+2", "HSE06": "+2", "DD-PBE0": "+2", "HISS": "+2", "HSE06, relaxed": "+2"}, "those_methods_agree_on_it": true, "formation_energy_of_this_site's_vacancy_with_no_H,_before_any_settling_elsewhere,_by_charge_eV": {"+2": {"r²SCAN": 3.65, "HSE06": 4.02, "DD-PBE0": 5.08, "HISS": 5.21, "HSE06, relaxed": 4.07}, "0": {"r²SCAN": 3.8, "HSE06": 3.64, "DD-PBE0": 3.75, "HISS": 4.1, "HSE06, relaxed": 3.63}}, "energy_of_filling_it_from_H₂,_for_each_H,_with_electrons_at_the_conduction_edge_eV": {"from charge 0 to 0": {"r²SCAN": 0.32, "HSE06": 0.33, "DD-PBE0": 0.28, "HISS": 0.21, "HSE06, relaxed": 0.33}, "from charge +2 to 0": {"r²SCAN": 0.4, "HSE06": 0.14, "DD-PBE0": -0.38, "HISS": -0.35, "HSE06, relaxed": 0.11}}, "notes": ["At charge +2, the film doesn't go back once the defect is undone, but in r²SCAN stays 0.61 eV over where it began.", "In DD-PBE0 and HISS, the other charge is the stable one after that hop."], "note_on_the_runs": "A run of rough relaxations has up to four, with the time of all and the steps of the longest.", "run_times": ["rough r²SCAN relaxations of a search, in our DFT code, 36 runs (168 to 169 atoms): 31 to 1,145 s each on 8 vCPUs (AMD EPYC, Intel Xeon).", "relaxations with a learned potential, and not DFT, 2 runs (169 atoms): 3 s each on one shared H100.", "r²SCAN relaxation and single point, in our DFT code, 5 runs (168 to 169 atoms): 171 to 256 s each on 8 vCPUs (AMD EPYC).", "single points in HSE06, DD-PBE0, HISS, with the search for lower states, in our DFT code, 3 runs (168 to 169 atoms): 41 to 54 s each on one H200.", "HSE06 relaxation and single point, in our DFT code, 2 runs (169 atoms): 22 to 28 s each on one H200.", "r²SCAN force constants by finite differences, in our DFT code, 3 runs (168 to 169 atoms): 270 to 767 s each on 8 vCPUs (AMD EPYC, Intel Xeon).", "the molecule O₂ in each method, in our DFT code (2 atoms): 68 s on one H200.", "the molecule H₂ in each method, in our DFT code (2 atoms): 68 s on one H200.", "HSE06 relaxation and single point, in our DFT code (168 atoms): 20 s on one H100.", "single points in r²SCAN, HSE06, DD-PBE0, HISS, with the search for lower states, in our DFT code (168 atoms): 127 s on one H200.", "single points in HSE06, with the search for lower states, in our DFT code (168 atoms): 43 s on one H200."]}